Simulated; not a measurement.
{"series": "Core levels of the products of the adsorption of AlEt3 on the metals, nitrides and oxides that meet in selective deposition", "what_changes": "the surface", "about": "These values are gathered from the members' own records, and the series may have further members that aren't given here. A pair of members is compared in the methods that have both. The methods disagree on it if two put it in opposite orders, each by more than any stated margin, and it's otherwise too close to tell if one is within that margin. Signs are counted likewise. A percentage is null where the mean size is within the margin. Agreement between methods doesn't show that they're right.", "quantities": [{"quantity": "Al 2p3/2 binding energy from the Fermi level, in eV", "methods_and_checks": ["Plane-wave PAW DFT in VASP 6.6.1, as the difference of total energies with and without a core hole, corrected on a surface for the hole's periodic images. Each functional takes the same structure, which r²SCAN+rVV10 in our DFT code relaxed, mostly from a learned potential's proposal. Each element's binding energies are tied to one measured line, so the functionals' agreement on their size shows little, and it's their changes between members that test them. The runs have a frozen core, and on our test molecules r²SCAN's 2p shifts of Al, Si, P and S were on average 6 to 7% larger than all-electron PySCF's, by up to 0.6 eV, and some metals' were off by as large a share or more. A small shift whose initial- and final-state parts nearly cancel can be off by a larger one. A member with unlike atoms of an element gives the sort that its note names. Unless the quantity names an element, that atom can be of another element from one member to the next, as the one that binds comes first. Outside metals each face has its own zero, its vacuum level, so a change of binding energy between faces includes that of their potentials, and spectra wouldn't show it as it stands. Members can differ in their site and coverage, and their own records have the known errors."], "members": [{"member": "bare Co(0001)", "note": "2p3/2 of Al in C4H10Al, bonded to 2 C, and to 3 Co of the surface; its sort is unchecked against measurements", "r²SCAN": 72.18, "RPBE": 72.21, "PBEsol": 72.19}, {"member": "bare Mo(110)", "note": "2p3/2 of Al in C4H10Al, bonded to 2 C, and to 4 Mo of the surface; its sort is unchecked against measurements", "r²SCAN": 72.12, "RPBE": 72.2, "PBEsol": 72.19}, {"member": "Mo(110), with half a layer of O in threefold hollows (2×1)", "note": "2p3/2 of Al in C4H10Al, bonded to 2 C, and to 2 O of the surface; its sort is unchecked against measurements", "r²SCAN": 73.06, "RPBE": 73.09, "PBEsol": 72.96}, {"member": "bare W(110)", "note": "2p3/2 of Al in C2H5Al, bonded to C, and to 4 W of the surface; its sort is unchecked against measurements", "r²SCAN": 71.79, "RPBE": 71.9, "PBEsol": 71.95}], "agreement": {"margin": 0.1, "all methods": {"on_each_member's_sign": {"agree": 4, "disagree": 0}, "on_each_pair's_order": {"agree": 5, "disagree": 0, "too_close_to_tell": 1}}, "RPBE against r²SCAN": {"on_each_member's_sign": {"agree": 4, "disagree": 0}, "on_each_pair's_order": {"agree": 5, "disagree": 0, "too_close_to_tell": 1}, "mean_difference": 0.0625, "mean_absolute_difference_as_percent_of_the_mean_size": 0.1, "mean_absolute_difference_in_changes_between_members_as_percent_of_their_mean_size": 7.5}, "PBEsol against r²SCAN": {"on_each_member's_sign": {"agree": 4, "disagree": 0}, "on_each_pair's_order": {"agree": 5, "disagree": 0, "too_close_to_tell": 1}, "mean_difference": 0.035, "mean_absolute_difference_as_percent_of_the_mean_size": 0.1, "mean_absolute_difference_in_changes_between_members_as_percent_of_their_mean_size": 21.7}}}, {"quantity": "shift from free AlEt3's Al bonded to 3 C, in eV", "methods_and_checks": ["Plane-wave PAW DFT in VASP 6.6.1, as the difference of total energies with and without a core hole, corrected on a surface for the hole's periodic images. Each functional takes the same structure, which r²SCAN+rVV10 in our DFT code relaxed, mostly from a learned potential's proposal. Each element's binding energies are tied to one measured line, so the functionals' agreement on their size shows little, and it's their changes between members that test them. The runs have a frozen core, and on our test molecules r²SCAN's 2p shifts of Al, Si, P and S were on average 6 to 7% larger than all-electron PySCF's, by up to 0.6 eV, and some metals' were off by as large a share or more. A small shift whose initial- and final-state parts nearly cancel can be off by a larger one. A member with unlike atoms of an element gives the sort that its note names. Unless the quantity names an element, that atom can be of another element from one member to the next, as the one that binds comes first. Outside metals each face has its own zero, its vacuum level, so a change of binding energy between faces includes that of their potentials, and spectra wouldn't show it as it stands. Members can differ in their site and coverage, and their own records have the known errors."], "members": [{"member": "bare Co(0001)", "note": "2p3/2 of Al in C4H10Al, bonded to 2 C, and to 3 Co of the surface; counted from free AlEt3's Al bonded to 3 C; its sort is unchecked against measurements", "r²SCAN": -1.71, "RPBE": -1.86, "PBEsol": -1.58}, {"member": "bare Mo(110)", "note": "2p3/2 of Al in C4H10Al, bonded to 2 C, and to 4 Mo of the surface; counted from free AlEt3's Al bonded to 3 C; its sort is unchecked against measurements", "r²SCAN": -2.16, "RPBE": -2.2, "PBEsol": -1.94}, {"member": "Mo(110), with half a layer of O in threefold hollows (2×1)", "note": "2p3/2 of Al in C4H10Al, bonded to 2 C, and to 2 O of the surface; counted from free AlEt3's Al bonded to 3 C; its sort is unchecked against measurements", "r²SCAN": -0.75, "RPBE": -0.86, "PBEsol": -0.76}, {"member": "bare W(110)", "note": "2p3/2 of Al in C2H5Al, bonded to C, and to 4 W of the surface; counted from free AlEt3's Al bonded to 3 C; its sort is unchecked against measurements", "r²SCAN": -2.2, "RPBE": -2.27, "PBEsol": -2.01}, {"member": "amorphous SiO₂ with 4.1 OH per nm²", "note": "2p3/2 of Al in C4H10Al, bonded to 2 C, and to O of the surface; counted from free AlEt3's Al bonded to 3 C; its sort is unchecked against measurements", "r²SCAN": 0.38, "HSE06": 0.42, "PBEsol": 0.29}, {"member": "amorphous SiO₂ with 4.1 Si–CH₃ per nm²", "note": "2p3/2 of Al in C4H10Al, bonded to 2 C, and to O of the surface; counted from free AlEt3's Al bonded to 3 C; its sort is unchecked against measurements", "r²SCAN": 0.22, "HSE06": 0.25, "PBEsol": 0.15}], "agreement": {"margin": 0.1, "all methods": {"on_each_member's_sign": {"agree": 6, "disagree": 0}, "on_each_pair's_order": {"agree": 14, "disagree": 0, "too_close_to_tell": 1}}, "PBEsol against r²SCAN": {"on_each_member's_sign": {"agree": 6, "disagree": 0}, "on_each_pair's_order": {"agree": 14, "disagree": 0, "too_close_to_tell": 1}, "mean_difference": 0.0617, "mean_absolute_difference_as_percent_of_the_mean_size": 9.6, "mean_absolute_difference_in_changes_between_members_as_percent_of_their_mean_size": 11.8}, "RPBE against r²SCAN": {"on_each_member's_sign": {"agree": 4, "disagree": 0}, "on_each_pair's_order": {"agree": 5, "disagree": 0, "too_close_to_tell": 1}, "mean_difference": -0.0925, "mean_absolute_difference_as_percent_of_the_mean_size": 5.4, "mean_absolute_difference_in_changes_between_members_as_percent_of_their_mean_size": 7.7}, "HSE06 against r²SCAN": {"on_each_member's_sign": {"agree": 2, "disagree": 0}, "on_each_pair's_order": {"agree": 1, "disagree": 0}, "mean_difference": 0.035, "mean_absolute_difference_as_percent_of_the_mean_size": 11.7, "mean_absolute_difference_in_changes_between_members_as_percent_of_their_mean_size": 6.2}}}, {"quantity": "C 1s binding energy from the Fermi level, in eV", "methods_and_checks": ["Plane-wave PAW DFT in VASP 6.6.1, as the difference of total energies with and without a core hole, corrected on a surface for the hole's periodic images. Each functional takes the same structure, which r²SCAN+rVV10 in our DFT code relaxed, mostly from a learned potential's proposal. Each element's binding energies are tied to one measured line, so the functionals' agreement on their size shows little, and it's their changes between members that test them. The runs have a frozen core, and on our test molecules r²SCAN's 2p shifts of Al, Si, P and S were on average 6 to 7% larger than all-electron PySCF's, by up to 0.6 eV, and some metals' were off by as large a share or more. A small shift whose initial- and final-state parts nearly cancel can be off by a larger one. A member with unlike atoms of an element gives the sort that its note names. Unless the quantity names an element, that atom can be of another element from one member to the next, as the one that binds comes first. Outside metals each face has its own zero, its vacuum level, so a change of binding energy between faces includes that of their potentials, and spectra wouldn't show it as it stands. Members can differ in their site and coverage, and their own records have the known errors."], "members": [{"member": "bare Co(0001)", "note": "1s of C in C2H5, bonded to 2 H and C, and to 3 Co of the surface; its sort is unchecked against measurements", "r²SCAN": 284.09, "RPBE": 284.22, "PBEsol": 284.3}, {"member": "bare Mo(110)", "note": "1s of C in C2H5, bonded to 2 H and C, and to 3 Mo of the surface; its sort is unchecked against measurements", "r²SCAN": 284.72, "RPBE": 284.77, "PBEsol": 284.86}, {"member": "Mo(110), with half a layer of O in threefold hollows (2×1)", "note": "1s of C in C2H5, bonded to 2 H and C, and to 2 Mo of the surface; its sort is unchecked against measurements", "r²SCAN": 283.54, "RPBE": 283.62, "PBEsol": 283.71}, {"member": "bare W(110)", "note": "1s of C in C2H5, bonded to 2 H and C, and to 3 W of the surface; its sort is unchecked against measurements", "r²SCAN": 284.98, "RPBE": 285.0, "PBEsol": 285.09}], "agreement": {"margin": 0.1, "all methods": {"on_each_member's_sign": {"agree": 4, "disagree": 0}, "on_each_pair's_order": {"agree": 6, "disagree": 0}}, "RPBE against r²SCAN": {"on_each_member's_sign": {"agree": 4, "disagree": 0}, "on_each_pair's_order": {"agree": 6, "disagree": 0}, "mean_difference": 0.07, "mean_absolute_difference_as_percent_of_the_mean_size": 0.0, "mean_absolute_difference_in_changes_between_members_as_percent_of_their_mean_size": 7.3}, "PBEsol against r²SCAN": {"on_each_member's_sign": {"agree": 4, "disagree": 0}, "on_each_pair's_order": {"agree": 6, "disagree": 0}, "mean_difference": 0.157, "mean_absolute_difference_as_percent_of_the_mean_size": 0.1, "mean_absolute_difference_in_changes_between_members_as_percent_of_their_mean_size": 6.7}}}, {"quantity": "shift from free AlEt3's C bonded to 2 H, C and Al, in eV", "methods_and_checks": ["Plane-wave PAW DFT in VASP 6.6.1, as the difference of total energies with and without a core hole, corrected on a surface for the hole's periodic images. Each functional takes the same structure, which r²SCAN+rVV10 in our DFT code relaxed, mostly from a learned potential's proposal. Each element's binding energies are tied to one measured line, so the functionals' agreement on their size shows little, and it's their changes between members that test them. The runs have a frozen core, and on our test molecules r²SCAN's 2p shifts of Al, Si, P and S were on average 6 to 7% larger than all-electron PySCF's, by up to 0.6 eV, and some metals' were off by as large a share or more. A small shift whose initial- and final-state parts nearly cancel can be off by a larger one. A member with unlike atoms of an element gives the sort that its note names. Unless the quantity names an element, that atom can be of another element from one member to the next, as the one that binds comes first. Outside metals each face has its own zero, its vacuum level, so a change of binding energy between faces includes that of their potentials, and spectra wouldn't show it as it stands. Members can differ in their site and coverage, and their own records have the known errors."], "members": [{"member": "bare Co(0001)", "note": "1s of C in C2H5, bonded to 2 H and C, and to 3 Co of the surface; counted from free AlEt3's C bonded to 2 H, C and Al; its sort is unchecked against measurements", "r²SCAN": -0.26, "RPBE": -0.33, "PBEsol": -0.08}, {"member": "bare Mo(110)", "note": "1s of C in C2H5, bonded to 2 H and C, and to 3 Mo of the surface; counted from free AlEt3's C bonded to 2 H, C and Al; its sort is unchecked against measurements", "r²SCAN": 0.0, "RPBE": -0.12, "PBEsol": 0.12}, {"member": "Mo(110), with half a layer of O in threefold hollows (2×1)", "note": "1s of C in C2H5, bonded to 2 H and C, and to 2 Mo of the surface; counted from free AlEt3's C bonded to 2 H, C and Al; its sort is unchecked against measurements", "r²SCAN": -0.73, "RPBE": -0.81, "PBEsol": -0.61}, {"member": "bare W(110)", "note": "1s of C in C2H5, bonded to 2 H and C, and to 3 W of the surface; counted from free AlEt3's C bonded to 2 H, C and Al; its sort is unchecked against measurements", "r²SCAN": 0.53, "RPBE": 0.35, "PBEsol": 0.52}, {"member": "amorphous SiO₂ with 4.1 OH per nm²", "note": "1s of C in C2H5, bonded to 2 H and C, and to Si of the surface; counted from free AlEt3's C bonded to 2 H, C and Al; its sort is unchecked against measurements", "r²SCAN": 0.62, "HSE06": 0.65, "PBEsol": 0.51}, {"member": "amorphous SiO₂ with 4.1 Si–CH₃ per nm²", "note": "1s of C in C2H5, bonded to 2 H and C, and to Si of the surface; counted from free AlEt3's C bonded to 2 H, C and Al; its sort is unchecked against measurements", "r²SCAN": 0.05, "HSE06": 0.07, "PBEsol": -0.03}], "agreement": {"margin": 0.1, "all methods": {"on_each_member's_sign": {"agree": 3, "disagree": 1, "too_close_to_tell": 2}, "on_each_pair's_order": {"agree": 12, "disagree": 0, "too_close_to_tell": 3}}, "PBEsol against r²SCAN": {"on_each_member's_sign": {"agree": 3, "disagree": 0, "too_close_to_tell": 3}, "on_each_pair's_order": {"agree": 12, "disagree": 0, "too_close_to_tell": 3}, "mean_difference": 0.0367, "mean_absolute_difference_as_percent_of_the_mean_size": 28.3, "mean_absolute_difference_in_changes_between_members_as_percent_of_their_mean_size": 23.8}, "RPBE against r²SCAN": {"on_each_member's_sign": {"agree": 3, "disagree": 0, "too_close_to_tell": 1}, "on_each_pair's_order": {"agree": 6, "disagree": 0}, "mean_difference": -0.113, "mean_absolute_difference_as_percent_of_the_mean_size": 29.6, "mean_absolute_difference_in_changes_between_members_as_percent_of_their_mean_size": 9.2}, "HSE06 against r²SCAN": {"on_each_member's_sign": {"agree": 1, "disagree": 0, "too_close_to_tell": 1}, "on_each_pair's_order": {"agree": 1, "disagree": 0}, "mean_difference": 0.025, "mean_absolute_difference_as_percent_of_the_mean_size": 7.5, "mean_absolute_difference_in_changes_between_members_as_percent_of_their_mean_size": 1.8}}}, {"quantity": "shift from free AlEt3's C bonded to 3 H and C, in eV", "methods_and_checks": ["Plane-wave PAW DFT in VASP 6.6.1, as the difference of total energies with and without a core hole, corrected on a surface for the hole's periodic images. Each functional takes the same structure, which r²SCAN+rVV10 in our DFT code relaxed, mostly from a learned potential's proposal. Each element's binding energies are tied to one measured line, so the functionals' agreement on their size shows little, and it's their changes between members that test them. The runs have a frozen core, and on our test molecules r²SCAN's 2p shifts of Al, Si, P and S were on average 6 to 7% larger than all-electron PySCF's, by up to 0.6 eV, and some metals' were off by as large a share or more. A small shift whose initial- and final-state parts nearly cancel can be off by a larger one. A member with unlike atoms of an element gives the sort that its note names. Unless the quantity names an element, that atom can be of another element from one member to the next, as the one that binds comes first. Outside metals each face has its own zero, its vacuum level, so a change of binding energy between faces includes that of their potentials, and spectra wouldn't show it as it stands. Members can differ in their site and coverage, and their own records have the known errors."], "members": [{"member": "bare Co(0001)", "note": "1s of C in C2H5, bonded to 3 H and C, and to Co of the surface; counted from free AlEt3's C bonded to 3 H and C; its sort is unchecked against measurements", "r²SCAN": -0.59, "RPBE": -0.77, "PBEsol": -0.56}, {"member": "bare Mo(110)", "note": "1s of C in C2H5, bonded to 3 H and C, and to Mo of the surface; counted from free AlEt3's C bonded to 3 H and C; its sort is unchecked against measurements", "r²SCAN": -0.45, "RPBE": -0.61, "PBEsol": -0.39}, {"member": "Mo(110), with half a layer of O in threefold hollows (2×1)", "note": "1s of C in C2H5, bonded to 3 H and C; counted from free AlEt3's C bonded to 3 H and C; its sort is unchecked against measurements", "r²SCAN": -1.07, "RPBE": -1.18, "PBEsol": -1.04}, {"member": "bare W(110)", "note": "1s of C in C2H5, bonded to 3 H and C, and to W of the surface; counted from free AlEt3's C bonded to 3 H and C; its sort is unchecked against measurements", "r²SCAN": -0.09, "RPBE": -0.3, "PBEsol": -0.14}, {"member": "amorphous SiO₂ with 4.1 OH per nm²", "note": "1s of C in C2H5, bonded to 3 H and C; counted from free AlEt3's C bonded to 3 H and C; its sort is unchecked against measurements", "r²SCAN": -0.56, "HSE06": -0.55, "PBEsol": -0.65}, {"member": "amorphous SiO₂ with 4.1 Si–CH₃ per nm²", "note": "1s of C in C2H5, bonded to 3 H and C; counted from free AlEt3's C bonded to 3 H and C; its sort is unchecked against measurements", "r²SCAN": -0.31, "HSE06": -0.29, "PBEsol": -0.38}], "agreement": {"margin": 0.1, "all methods": {"on_each_member's_sign": {"agree": 5, "disagree": 0, "too_close_to_tell": 1}, "on_each_pair's_order": {"agree": 13, "disagree": 0, "too_close_to_tell": 2}}, "PBEsol against r²SCAN": {"on_each_member's_sign": {"agree": 5, "disagree": 0, "too_close_to_tell": 1}, "on_each_pair's_order": {"agree": 13, "disagree": 0, "too_close_to_tell": 2}, "mean_difference": -0.015, "mean_absolute_difference_as_percent_of_the_mean_size": 10.7, "mean_absolute_difference_in_changes_between_members_as_percent_of_their_mean_size": 19.3}, "RPBE against r²SCAN": {"on_each_member's_sign": {"agree": 3, "disagree": 0, "too_close_to_tell": 1}, "on_each_pair's_order": {"agree": 6, "disagree": 0}, "mean_difference": -0.165, "mean_absolute_difference_as_percent_of_the_mean_size": 30.0, "mean_absolute_difference_in_changes_between_members_as_percent_of_their_mean_size": 10.4}, "HSE06 against r²SCAN": {"on_each_member's_sign": {"agree": 2, "disagree": 0}, "on_each_pair's_order": {"agree": 1, "disagree": 0}, "mean_difference": 0.015, "mean_absolute_difference_as_percent_of_the_mean_size": 3.4, "mean_absolute_difference_in_changes_between_members_as_percent_of_their_mean_size": 4.0}}}, {"quantity": "shift from the substrate's own line, of a surface atom that the species has changed, in eV", "methods_and_checks": ["Plane-wave PAW DFT in VASP 6.6.1, as the difference of total energies with and without a core hole, corrected on a surface for the hole's periodic images. Each functional takes the same structure, which r²SCAN+rVV10 in our DFT code relaxed, mostly from a learned potential's proposal. Each element's binding energies are tied to one measured line, so the functionals' agreement on their size shows little, and it's their changes between members that test them. The runs have a frozen core, and on our test molecules r²SCAN's 2p shifts of Al, Si, P and S were on average 6 to 7% larger than all-electron PySCF's, by up to 0.6 eV, and some metals' were off by as large a share or more. A small shift whose initial- and final-state parts nearly cancel can be off by a larger one. A member with unlike atoms of an element gives the sort that its note names. Unless the quantity names an element, that atom can be of another element from one member to the next, as the one that binds comes first. Outside metals each face has its own zero, its vacuum level, so a change of binding energy between faces includes that of their potentials, and spectra wouldn't show it as it stands. Members can differ in their site and coverage, and their own records have the known errors."], "members": [{"member": "bare Co(0001)", "note": "2p3/2 of surface Co bonded to 9 Co, and to 2 C of the species; its own record has a doubt; its sort is unchecked against measurements", "r²SCAN": -0.05, "RPBE": -0.12, "PBEsol": -0.14}, {"member": "bare Mo(110)", "note": "3d5/2 of surface Mo bonded to H and 10 Mo, and to 2 C of the species; its sort is unchecked against measurements", "r²SCAN": -0.03, "RPBE": -0.05, "PBEsol": -0.04}, {"member": "Mo(110), with half a layer of O in threefold hollows (2×1)", "note": "3d5/2 of surface Mo bonded to O and 10 Mo, and to C of the species; its sort is unchecked against measurements", "r²SCAN": 0.28, "RPBE": 0.23, "PBEsol": 0.22}, {"member": "bare W(110)", "note": "4f7/2 of surface W bonded to H and 10 W, and to C of the species; its sort is unchecked against measurements", "r²SCAN": -0.13, "RPBE": -0.14, "PBEsol": -0.13}, {"member": "amorphous SiO₂ with 4.1 OH per nm²", "note": "2p3/2 of surface Si bonded to 3 O, and to C of the species; its sort is unchecked against measurements", "r²SCAN": -0.87, "HSE06": -0.87, "PBEsol": -0.8}, {"member": "amorphous SiO₂ with 4.1 Si–CH₃ per nm²", "note": "2p3/2 of surface Si bonded to 2 O and C, and to C of the species; its sort is unchecked against measurements", "r²SCAN": -1.55, "HSE06": -1.54, "PBEsol": -1.44}], "agreement": {"margin": 0.1, "all methods": {"on_each_member's_sign": {"agree": 4, "disagree": 0, "too_close_to_tell": 2}, "on_each_pair's_order": {"agree": 12, "disagree": 0, "too_close_to_tell": 3}}, "PBEsol against r²SCAN": {"on_each_member's_sign": {"agree": 4, "disagree": 0, "too_close_to_tell": 2}, "on_each_pair's_order": {"agree": 12, "disagree": 0, "too_close_to_tell": 3}, "mean_difference": 0.00333, "mean_absolute_difference_as_percent_of_the_mean_size": 11.7, "mean_absolute_difference_in_changes_between_members_as_percent_of_their_mean_size": 11.9}, "RPBE against r²SCAN": {"on_each_member's_sign": {"agree": 2, "disagree": 0, "too_close_to_tell": 2}, "on_each_pair's_order": {"agree": 3, "disagree": 0, "too_close_to_tell": 3}, "mean_difference": -0.0375, "mean_absolute_difference_as_percent_of_the_mean_size": 30.6, "mean_absolute_difference_in_changes_between_members_as_percent_of_their_mean_size": 16.8}, "HSE06 against r²SCAN": {"on_each_member's_sign": {"agree": 2, "disagree": 0}, "on_each_pair's_order": {"agree": 1, "disagree": 0}, "mean_difference": 0.005, "mean_absolute_difference_as_percent_of_the_mean_size": 0.4, "mean_absolute_difference_in_changes_between_members_as_percent_of_their_mean_size": 1.5}}}, {"quantity": "Al 2p3/2 binding energy from the clean face's vacuum level, in eV", "methods_and_checks": ["Plane-wave PAW DFT in VASP 6.6.1, as the difference of total energies with and without a core hole, corrected on a surface for the hole's periodic images. Each functional takes the same structure, which r²SCAN+rVV10 in our DFT code relaxed, mostly from a learned potential's proposal. Each element's binding energies are tied to one measured line, so the functionals' agreement on their size shows little, and it's their changes between members that test them. The runs have a frozen core, and on our test molecules r²SCAN's 2p shifts of Al, Si, P and S were on average 6 to 7% larger than all-electron PySCF's, by up to 0.6 eV, and some metals' were off by as large a share or more. A small shift whose initial- and final-state parts nearly cancel can be off by a larger one. A member with unlike atoms of an element gives the sort that its note names. Unless the quantity names an element, that atom can be of another element from one member to the next, as the one that binds comes first. Outside metals each face has its own zero, its vacuum level, so a change of binding energy between faces includes that of their potentials, and spectra wouldn't show it as it stands. Members can differ in their site and coverage, and their own records have the known errors."], "members": [{"member": "amorphous SiO₂ with 4.1 OH per nm²", "note": "2p3/2 of Al in C4H10Al, bonded to 2 C, and to O of the surface; its sort is unchecked against measurements", "r²SCAN": 79.29, "HSE06": 79.3, "PBEsol": 79.16}, {"member": "amorphous SiO₂ with 4.1 Si–CH₃ per nm²", "note": "2p3/2 of Al in C4H10Al, bonded to 2 C, and to O of the surface; its sort is unchecked against measurements", "r²SCAN": 79.12, "HSE06": 79.13, "PBEsol": 79.03}], "agreement": {"margin": 0.1, "all methods": {"on_each_member's_sign": {"agree": 2, "disagree": 0}, "on_each_pair's_order": {"agree": 1, "disagree": 0}}, "HSE06 against r²SCAN": {"on_each_member's_sign": {"agree": 2, "disagree": 0}, "on_each_pair's_order": {"agree": 1, "disagree": 0}, "mean_difference": 0.01, "mean_absolute_difference_as_percent_of_the_mean_size": 0.0, "mean_absolute_difference_in_changes_between_members_as_percent_of_their_mean_size": 0.0}, "PBEsol against r²SCAN": {"on_each_member's_sign": {"agree": 2, "disagree": 0}, "on_each_pair's_order": {"agree": 1, "disagree": 0}, "mean_difference": -0.11, "mean_absolute_difference_as_percent_of_the_mean_size": 0.1, "mean_absolute_difference_in_changes_between_members_as_percent_of_their_mean_size": 23.5}}}, {"quantity": "C 1s binding energy from the clean face's vacuum level, in eV", "methods_and_checks": ["Plane-wave PAW DFT in VASP 6.6.1, as the difference of total energies with and without a core hole, corrected on a surface for the hole's periodic images. Each functional takes the same structure, which r²SCAN+rVV10 in our DFT code relaxed, mostly from a learned potential's proposal. Each element's binding energies are tied to one measured line, so the functionals' agreement on their size shows little, and it's their changes between members that test them. The runs have a frozen core, and on our test molecules r²SCAN's 2p shifts of Al, Si, P and S were on average 6 to 7% larger than all-electron PySCF's, by up to 0.6 eV, and some metals' were off by as large a share or more. A small shift whose initial- and final-state parts nearly cancel can be off by a larger one. A member with unlike atoms of an element gives the sort that its note names. Unless the quantity names an element, that atom can be of another element from one member to the next, as the one that binds comes first. Outside metals each face has its own zero, its vacuum level, so a change of binding energy between faces includes that of their potentials, and spectra wouldn't show it as it stands. Members can differ in their site and coverage, and their own records have the known errors."], "members": [{"member": "amorphous SiO₂ with 4.1 OH per nm²", "note": "1s of C in C2H5, bonded to 2 H and C, and to Si of the surface; its sort is unchecked against measurements", "r²SCAN": 289.98, "HSE06": 290.05, "PBEsol": 289.99}, {"member": "amorphous SiO₂ with 4.1 Si–CH₃ per nm²", "note": "1s of C in C2H5, bonded to 2 H and C, and to Si of the surface; its sort is unchecked against measurements", "r²SCAN": 289.41, "HSE06": 289.46, "PBEsol": 289.45}], "agreement": {"margin": 0.1, "all methods": {"on_each_member's_sign": {"agree": 2, "disagree": 0}, "on_each_pair's_order": {"agree": 1, "disagree": 0}}, "HSE06 against r²SCAN": {"on_each_member's_sign": {"agree": 2, "disagree": 0}, "on_each_pair's_order": {"agree": 1, "disagree": 0}, "mean_difference": 0.06, "mean_absolute_difference_as_percent_of_the_mean_size": 0.0, "mean_absolute_difference_in_changes_between_members_as_percent_of_their_mean_size": 3.5}, "PBEsol against r²SCAN": {"on_each_member's_sign": {"agree": 2, "disagree": 0}, "on_each_pair's_order": {"agree": 1, "disagree": 0}, "mean_difference": 0.025, "mean_absolute_difference_as_percent_of_the_mean_size": 0.0, "mean_absolute_difference_in_changes_between_members_as_percent_of_their_mean_size": 5.3}}}]}